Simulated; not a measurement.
{"formula": "Bi2GaO5", "space_group": "C2/c", "property": "surface energy and work function", "of": {"face": "(1 0 0)", "terminations": ["half a plane of O, with Bi at 0.70 Å beneath it as cut", "half a plane of O, with O at 0.52 Å and Bi at 0.63 Å beneath it as cut"]}, "method": {"name": "r²SCAN on a slab", "program": "dft", "known_error": "In our r²SCAN tests, work functions were 0.2 eV too low on average and up to 0.7 (37 faces of 16 crystals), and five elements' mean surface energies within 21% of measurement; compounds' are untested."}, "notes": ["The surface stress is rough: in our test on one face of a metal, it went from 0.8 to 1.9 N/m with the mesh and the thickness.", "The cut leaves half of one plane on each side, and a face that ends in a whole plane can have very different values.", "The cut breaks 10.6 Bi–O (2.17 to 2.31 Å) and 1.3 Ga–O (1.84 Å) bonds per nm², besides 2.7 Bi–O (2.70 Å) contacts, for the two new faces together.", "The slab's two sides differ, so its energy and stress are their means, and any pair of numbers is in the order of the terminations.", "The slab is bare and stoichiometric. A learned potential (PET-OMat) chose its cut and starting positions, from which r²SCAN relaxed it, with its middle held. A reconstruction may have been missed, and no other thickness was tried.", "The values leave out spin–orbit coupling."], "caution": "Some of these results are doubtful; see the notes after them.", "values": {"mean_surface_energy_J_per_m2": 0.61, "work_function_eV": [5.15, 5.89], "mean_tensile_surface_stress_averaged_over_directions_N_per_m": 0.8, "outer_atoms_move_out_from_slab_middle_A": [{"O": -0.08}, {"O": -0.01}]}, "structure": {"cell": {"a": 15.566, "b": 6.98, "c": 10.801, "beta": 122.36}, "sites": [["Bi", "8f", 0.0412, 0.2323, 0.4829], ["Bi", "8f", 0.1418, 0.3858, 0.8462], ["Ga", "8f", 0.1932, 0.1028, 0.3017], ["O", "8f", 0.0082, 0.3653, 0.88], ["O", "8f", 0.0942, 0.0259, 0.1156], ["O", "8f", 0.1335, 0.3068, 0.3359], ["O", "8f", 0.1861, 0.3561, 0.6849], ["O", "8f", 0.2128, 0.0905, 0.9326]], "relaxed_in": "r²SCAN", "starting_structure": "a calculated one from the Alexandria database", "slab": {"atoms": 64, "thickness_A": 13.1, "surface_cell": {"a": 6.98, "b": 10.8, "gamma": 90.0}}}, "ground_state": {"method": "r²SCAN", "program": "dft", "energy_above_hull_meV_per_atom": 87, "magnetic_order": "none"}, "notes_on_the_results": {"notes": ["Relaxing forms new Ga–O bonds of 1.92 Å in place of severed ones.", "It moves O atoms by up to 1.2 Å, so the values are of a face that has rearranged, and may no longer end as it was cut.", "Relaxed in a learned potential, the crystal itself gains a little by distorting, which may have lowered this surface energy by up to 0.04 J/m².", "Another cut of this face gives 0.58 J/m², as the mean of its two sides.", "Another cut of this face gives 0.59 J/m².", "The remaining notes are on the crystal's structure and ground state.", "The ground state's Fermi level lies about 0.7 eV below a gap of about 2.3 eV, with 4 holes between them for every 32 atoms.", "By the formula's charges, its Bi has a partly filled s shell, so in the real crystal those ions may split into two valences and open a gap. In our tests BaBiO₃, SrBiO₃ and BiO₂ were metals with one Bi site, but had gaps in lower forms with two."]}, "run_times": {"this_property": ["The learned potential PET-OMat, first guess at the structure, which DFT may not use (32 atoms): 10 s on 4 vCPUs (Intel Xeon).", "The learned potential PET-OMat, screening and relaxations of candidate slabs, 5 runs: from 93 s (at most 112 atoms, 1 face) to 8.5 min (at most 112 atoms, 12 faces) on 16 vCPUs, summing to 17 min.", "r²SCAN relaxation in a fixed cell, 6 runs (64 atoms, cell with vacuum): from 2.1 min (30 k-points, 7 steps) to 7.1 min (24 k-points, 14 steps) on 16 vCPUs, summing to 24 min.", "r²SCAN single point (64 atoms, 56 k-points, cell with vacuum): 6 s on one H100 GPU.", "r²SCAN single point, 9 runs: from 84 s (32 atoms, 8×8×8 k-mesh) to 4.1 min (64 atoms, 64 k-points, cell with vacuum) on 16 vCPUs, summing to 22 min.", "r²SCAN single point with band energies, 4 runs (64 atoms, cell with vacuum): from 1.7 min (40 k-points, bands at 14 k-points) to 5.2 min (64 k-points, bands at 13 k-points) on 16 vCPUs (Intel Xeon), summing to 15 min.", "Together these used 21 vCPU-hours and 6 s of an H100.", "These runs were for 6 cuts of its faces together."]}}